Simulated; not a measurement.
{"formula": "Tl2VBr5Cl", "space_group": "I4mm", "property": "relaxed structure and formation energy", "method": {"name": "r²SCAN+U+rVV10 (U = 1 eV on V)", "program": "our DFT code", "known_error": "On oxides and halides with a U in our tests, it missed measured formation enthalpies by 0.03 eV per atom and volumes by 2% on average. Its competing phases and elements may have used any of our builds. Put on one zero, their energies agreed within 0.13 meV per atom in nine of ten, but about one magnetic run in fifty ended in another state."}, "notes": ["The values with spin–orbit coupling rest on a further run, with no atom moved and the spins started along c. All the others leave it out. In our tests on six compounds, our DFT code and VASP differed by 0.01 eV per atom on average in the coupling's effect on the formation energy.", "The hull is built from a list of measured and predicted phases of these elements, in the same method. Most of those were relaxed by a learned potential and then loosely by DFT, which in a few left the potential's cell as it was.", "The energies of the metals with a U, and of O₂, F₂ and Cl₂, each have a shift that is fitted to measured formation enthalpies.", "A label such as Br1 counts that element's sites, in the structure's order.", "The formation energy is relative to hcp Tl, V's fitted energy, solid Br₂ and Cl₂'s fitted energy.", "Our list of phases has no other structure of this formula, so none was compared.", "Its gap is called direct or indirect in the zone of the magnetic cell, which is twice as large as the crystal's primitive cell and folds its bands.", "In our tests on five chlorides and bromides, the gap in r²SCAN with a U was up to 1.5 eV too narrow.", "r²SCAN+U+rVV10 can choose the wrong magnetic order, or give one to a crystal that really has none.", "A U can give moments to a compound with one d electron that really has none, as it does the metal SrVO₃, and VO₂, whose ions really pair."], "caution": "Some of these results are doubtful; see the notes after them.", "values": {"formation_energy_eV_per_atom": -0.968, "energy_above_hull_meV_per_atom": 23, "band_gap_eV": 0.72, "gap_is_direct": false, "least_direct_gap_eV": 0.75, "density_g_per_cm3": 5.79, "volume_Å3_per_atom": 28.51, "magnetic_order": "antiferromagnetic", "kind_of_order_is_decided_in_this_method": false, "net_moment_μB_per_formula_unit": 0.0, "formation_energy_with_spin_orbit_eV_per_atom": -0.925, "band_gap_with_spin_orbit_eV": 0.69, "dimensions_of_bonding": 3, "is_polar": true, "nearest_neighbours_Å": {"V–Cl": 2.24, "V–Br": 2.41, "Tl–Br": 3.51}, "neighbours": {"Tl": "10 Br (8 at 3.51 and 2 at 3.71 Å)", "V": "1 Cl at 2.24 Å and 5 Br (1 at 2.41 and 4 at 2.51 Å) [VClBr₅ octahedron]", "Br1": "1 V at 2.41 Å and 4 Tl at 3.71 Å", "Br2": "1 V at 2.51 Å and 4 Tl at 3.51 Å", "Cl": "1 V at 2.24 Å"}, "shortest_distances_of_other_pairs_Å": {"Tl–Cl": 3.71}, "lowest_mixture_of_other_formulas": [{"formula": "Tl2Br3", "space_group": "C2/c", "share_of_atoms": 0.556, "formation_energy_eV_per_atom": -0.826, "structure_is_from": "the Materials Project"}, {"formula": "VBr3", "space_group": "P-1", "share_of_atoms": 0.296, "formation_energy_eV_per_atom": -1.048, "structure_is_by_analogy": true}, {"formula": "VCl3", "space_group": "P-1", "share_of_atoms": 0.148, "formation_energy_eV_per_atom": -1.498, "structure_is_from": "the Materials Project"}], "energy_above_that_mixture_meV_per_atom": 23}, "structure": {"cell": {"a": 7.41, "c": 9.347}, "sites": [["Tl", "4b", 0, 0.5, 0], ["V", "2a", 0, 0, 0.2532], ["Br", "2a", 0, 0, 0.9959], ["Br", "8c", 0.2397, 0.2397, 0.25], ["Cl", "2a", 0, 0, 0.493]], "relaxed_in": "r²SCAN+U+rVV10 (U = 1 eV on V)", "before_relaxation": {"source": "a calculated one from the Alexandria database", "space_group": "I4mm", "cell": {"a": 7.488, "c": 9.876}, "sites": [["Tl", "4b", 0, 0.5, 0], ["V", "2a", 0, 0, 0.249], ["Br", "2a", 0, 0, 1], ["Br", "8c", 0.237, 0.237, 0.2464], ["Cl", "2a", 0, 0, 0.4795]]}}, "notes_on_the_results": {"notes": ["DFT reaches this structure both by itself and after a learned potential has taken the relaxation's first steps. No distortion of lower symmetry was looked for, except any that an order of spins or orbitals brings, so the crystal may be unstable against one.", "Through its 10 Br, Tl shares faces with 6 Tl and 2 V, edges with 2 V, and corners with 10 Tl. Through its 5 Br and 1 Cl, V shares faces with 4 Tl, and edges with 4 Tl.", "The magnetic order is undecided, since the lowest states are too close to rank with confidence. The spins lie 7.0 Å or more apart and hardly couple, so they would be paramagnetic at all but the lowest temperatures.", "The gap depends on the order: in r²SCAN+U+rVV10 and on the same k-points, another state, with a net moment of 1.0 μB per formula unit, has a gap that is 0.14 eV narrower.", "Occupations of the d shells' natural orbitals, out of 1 for each spin, with U = 1 eV on V: V, majority 0.99, 0.47, 0.37, 0.24 × 2 and minority 0.37, 0.34, 0.16 × 2, 0.09.", "The electrons with a U may settle in several states, and this is the lowest that a search found in this cell."]}, "run_times": {"relaxation_and_ground_state": ["The learned potential PET-OMat, first guess at the structure, which DFT may not use (9 atoms): 10 s on 4 vCPUs (Intel Xeon).", "Our DFT code, r²SCAN+U+rVV10 single point, 12 runs: from 10 s (9 atoms, 75 k-points, light settings) to 83 s (9 atoms, 6×6×6 k-mesh, spin-polarised) on 4 vCPUs (Intel Xeon), summing to 5.4 min.", "Our DFT code, r²SCAN+U+rVV10 single point, 2 runs (18 atoms, 32 k-points, spin-polarised, light settings): 9 to 14 s each on 16 vCPUs (Intel Xeon).", "Our DFT code, r²SCAN+U+rVV10 search for the lowest filling of the orbitals, 3 runs (spin-polarised, light settings): from 59 s (18 atoms, 4 k-points) to 4.2 min (9 atoms, 2×2×2 k-mesh) on 4 vCPUs (Intel Xeon), summing to 6.5 min.", "Our DFT code, r²SCAN+U+rVV10 relaxation, 4 runs (spin-polarised): from 7 s (9 atoms, 144 k-points, 2 steps) to 27 s (18 atoms, 72 k-points, 2 steps) on 16 vCPUs, summing to 76 s.", "Our DFT code, r²SCAN+U+rVV10 single point with band energies, 3 runs (18 atoms, spin-polarised): from 20 s (32 k-points, bands at 10 k-points) to 87 s (72 k-points, bands at 70 k-points) on 16 vCPUs, summing to 2.2 min.", "Our DFT code, r²SCAN+U+rVV10+SOC single point with band energies (18 atoms, 32 k-points, bands at 10 k-points): 44 s on 16 vCPUs (Intel Xeon).", "Together these used 2.0 vCPU-hours."]}}